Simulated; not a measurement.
{"formula": "Sc2S3", "space_group": "C2/m", "property": "point defect", "of": {"defect": "Al on Sc's site", "site": ["Sc", "2a", 0, 0, 0]}, "method": {"name": "HSE06 supercell at one k-point, with the atoms held where r²SCAN left them after a search in PBEsol, and corrected for its size", "program": "VASP 6.6.1, with our DFT code for the band gap and the permittivities, and pydefect 0.10.1 for the correction"}, "notes": ["VASP then ran HSE06 on one of the defect's structures and on the perfect cell, with the atoms held. Those are the states that were stable in r²SCAN or might become so, and the hybrid hasn't tested any other charge. The valence-band top is the perfect cell's highest level, moved by r²SCAN's step from its k-point to the true top, and the gap of 1.9 eV is HSE06's by our DFT code.", "An electron that might trap itself beside it wasn't sought. Only the nearest neighbours are listed, so longer bonds may be left out.", "The remaining notes are on the crystal's structure and ground state.", "The gap in r²SCAN is typically 20 to 30% too narrow, by our tests."], "caution": "Some of these results are doubtful; see the notes after them.", "values": {"host_band_gap_eV": 1.92, "stable_charges": [0], "transition_levels": []}, "structure": {"cell": {"a": 6.404, "b": 11.076, "c": 6.37, "beta": 109.55}, "sites": [["Sc", "2a", 0, 0, 0], ["Sc", "2d", 0, 0.5, 0.5], ["Sc", "4g", 0, 0.3328, 0], ["S", "4i", 0.2622, 0, 0.7556], ["S", "8j", 0.2487, 0.338, 0.7595]], "relaxed_in": "r²SCAN", "starting_structure": "a calculated one from the Materials Project"}, "ground_state": {"method": "r²SCAN", "program": "our DFT code", "energy_above_hull_meV_per_atom": 0, "magnetic_order": "none"}, "notes_on_the_results": {"notes": ["Charges from +2 to −2 were calculated, in a supercell of 50 atoms whose images lie 10.4 Å apart. There, at one mean-value k-point, away from Γ, VASP relaxed 20 defect structures with PBEsol, and then, with r²SCAN, the best at each charge that the defect held. A relaxation stops, often at its first step in the second functional, once it is predicted to gain under 4 meV more in the first or 8 meV in the second, and that gain is counted. One that runs out of steps may have up to 50 meV left. The size correction (after Kumagai and Oba) uses a static permittivity of 20 to 22 by axis. Of three sites it is on the one that is lowest at a charge of 0, by 0.05 and 0.47 eV in PBEsol. Its other charges were started only there, and on another site its levels may differ.", "The defect is neutral at every Fermi level, with no level found in the gap. No positive state was found to be stable in the gap. No negative state was found to be stable in the gap.", "Counting from the valence-band top, the study from r²SCAN's energies, in the same gap, has no level in the gap.", "At a charge of 0, it has 6 S at 2.38 to 2.89 Å, where Sc had 6 S at 2.55 to 2.64 Å.", "Another form of this crystal is 4 meV per atom lower, so this one may be unstable to a distortion that this supercell can't hold."], "on_the_method": {"known_error": "This sort of defect wasn't checked systematically, but donors' levels deeper than 0.1 eV were 0.3 eV from measured ones on average, and anion vacancies' 0.5 eV."}}, "run_times": {"this_property": ["Our DFT code, r²SCAN single point (10 atoms, 36 k-points): 8 s on 4 vCPUs (AMD EPYC).", "Our DFT code, HSE06 single point with band energies (10 atoms, 80 k-points, bands at 2 k-points): 86 s on 16 vCPUs (AMD EPYC).", "Our DFT code, r²SCAN single point with band energies (10 atoms, 100 k-points, bands at 4 k-points): 8 s on 4 vCPUs (AMD EPYC).", "Our DFT code, r²SCAN DFPT Γ-point phonons, permittivity and Born charges with their ground state (10 atoms, 80 k-points, further k-points of its own for the field's response): 44 s on 16 vCPUs (AMD EPYC).", "pydefect, finite-size charge corrections, 23 runs: 2 to 5 s each on 4 vCPUs (AMD EPYC), summing to 55 s.", "Its runs, timed or not, include those on the perfect crystal, and the semilocal search for the defect's structures."]}}